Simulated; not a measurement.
{"series": "Responses to fields and strains: GaN with 2 X on cation sites and 2 Hf on cation sites, in a cell of 48 formula units, stress-free", "what_changes": "the element X", "about": "These values are gathered from the members' own records, and the series may have further members that aren't given here. A pair of members is compared in the methods that have both. The methods disagree on it if two put it in opposite orders, each by more than any stated margin, and it's otherwise too close to tell if one is within that margin. Signs are counted likewise. A percentage is null where the mean size is within the margin. Agreement between methods doesn't show that they're right.", "quantities": [{"quantity": "the wurtzite phase's static permittivity along c", "methods_and_checks": ["DFT, for one domain at 0 K, from structures that the learned potential PET-MAD proposed. Each functional has its own relaxations. Against measurements, the static permittivity of stress-free cells in r²SCAN+rVV10 had errors of +0 to +1% (2 values) in GaN."], "members": [{"member": "Mg", "r²SCAN+rVV10": 10.9, "r²SCAN": 10.99, "PBEsol": 11.58, "LDA": 11.11, "HSE06": 10.67}, {"member": "Ca", "r²SCAN+rVV10": 11.22, "r²SCAN": 11.31, "PBEsol": 11.9, "LDA": 11.43, "HSE06": 10.96}, {"member": "Zn", "r²SCAN+rVV10": 11.01, "r²SCAN": 11.11, "PBEsol": 11.69, "LDA": 11.21, "HSE06": 10.77}, {"member": "Be", "r²SCAN+rVV10": 10.95, "r²SCAN": 11.04, "PBEsol": 11.6, "LDA": 11.13, "HSE06": 10.72}, {"member": "Sr", "r²SCAN+rVV10": 11.52, "r²SCAN": 11.6, "PBEsol": 12.22, "LDA": 11.74, "HSE06": 11.23}], "agreement": {"margin": 0.05, "all methods": {"on_each_member's_sign": {"agree": 5, "disagree": 0}, "on_each_pair's_order": {"agree": 8, "disagree": 0, "too_close_to_tell": 2}}, "r²SCAN against r²SCAN+rVV10": {"on_each_member's_sign": {"agree": 5, "disagree": 0}, "on_each_pair's_order": {"agree": 9, "disagree": 0, "too_close_to_tell": 1}, "mean_difference": 0.09, "mean_absolute_difference_as_percent_of_the_mean_size": 0.8, "mean_absolute_difference_in_changes_between_members_as_percent_of_their_mean_size": 2.6}, "PBEsol against r²SCAN+rVV10": {"on_each_member's_sign": {"agree": 5, "disagree": 0}, "on_each_pair's_order": {"agree": 9, "disagree": 0, "too_close_to_tell": 1}, "mean_difference": 0.678, "mean_absolute_difference_as_percent_of_the_mean_size": 6.1, "mean_absolute_difference_in_changes_between_members_as_percent_of_their_mean_size": 6.6}, "LDA against r²SCAN+rVV10": {"on_each_member's_sign": {"agree": 5, "disagree": 0}, "on_each_pair's_order": {"agree": 9, "disagree": 0, "too_close_to_tell": 1}, "mean_difference": 0.204, "mean_absolute_difference_as_percent_of_the_mean_size": 1.8, "mean_absolute_difference_in_changes_between_members_as_percent_of_their_mean_size": 6.0}, "HSE06 against r²SCAN+rVV10": {"on_each_member's_sign": {"agree": 5, "disagree": 0}, "on_each_pair's_order": {"agree": 8, "disagree": 0, "too_close_to_tell": 2}, "mean_difference": -0.25, "mean_absolute_difference_as_percent_of_the_mean_size": 2.2, "mean_absolute_difference_in_changes_between_members_as_percent_of_their_mean_size": 9.9}}}, {"quantity": "the wurtzite phase's e33, in C/m²", "methods_and_checks": ["DFT, for one domain at 0 K, from structures that the learned potential PET-MAD proposed. Each functional has its own relaxations. This quantity wasn't checked against measurements in GaN."], "members": [{"member": "Mg", "r²SCAN+rVV10": 0.94, "r²SCAN": 0.87, "PBEsol": 0.9, "LDA": 0.96, "HSE06": 0.92}, {"member": "Ca", "r²SCAN+rVV10": 0.99, "r²SCAN": 0.93, "PBEsol": 0.95, "LDA": 1.02, "HSE06": 0.97}, {"member": "Zn", "r²SCAN+rVV10": 0.89, "r²SCAN": 0.82, "PBEsol": 0.84, "LDA": 0.91, "HSE06": 0.87}, {"member": "Be", "r²SCAN+rVV10": 0.84, "r²SCAN": 0.77, "PBEsol": 0.8, "LDA": 0.87, "HSE06": 0.83}, {"member": "Sr", "r²SCAN+rVV10": 0.96, "r²SCAN": 0.9, "PBEsol": 0.93, "LDA": 1.0, "HSE06": 0.95}], "agreement": {"margin": 0.015, "all methods": {"on_each_member's_sign": {"agree": 5, "disagree": 0}, "on_each_pair's_order": {"agree": 10, "disagree": 0}}, "r²SCAN against r²SCAN+rVV10": {"on_each_member's_sign": {"agree": 5, "disagree": 0}, "on_each_pair's_order": {"agree": 10, "disagree": 0}, "mean_difference": -0.066, "mean_absolute_difference_as_percent_of_the_mean_size": 7.1, "mean_absolute_difference_in_changes_between_members_as_percent_of_their_mean_size": 8.1}, "PBEsol against r²SCAN+rVV10": {"on_each_member's_sign": {"agree": 5, "disagree": 0}, "on_each_pair's_order": {"agree": 10, "disagree": 0}, "mean_difference": -0.04, "mean_absolute_difference_as_percent_of_the_mean_size": 4.3, "mean_absolute_difference_in_changes_between_members_as_percent_of_their_mean_size": 10.8}, "LDA against r²SCAN+rVV10": {"on_each_member's_sign": {"agree": 5, "disagree": 0}, "on_each_pair's_order": {"agree": 10, "disagree": 0}, "mean_difference": 0.028, "mean_absolute_difference_as_percent_of_the_mean_size": 3.0, "mean_absolute_difference_in_changes_between_members_as_percent_of_their_mean_size": 13.5}, "HSE06 against r²SCAN+rVV10": {"on_each_member's_sign": {"agree": 5, "disagree": 0}, "on_each_pair's_order": {"agree": 10, "disagree": 0}, "mean_difference": -0.016, "mean_absolute_difference_as_percent_of_the_mean_size": 1.7, "mean_absolute_difference_in_changes_between_members_as_percent_of_their_mean_size": 8.1}}}, {"quantity": "the wurtzite phase's d33 with its plane clamped, in pm/V", "methods_and_checks": ["DFT, for one domain at 0 K, from structures that the learned potential PET-MAD proposed. Each functional has its own relaxations. This quantity wasn't checked against measurements in GaN."], "members": [{"member": "Mg", "r²SCAN+rVV10": 2.57, "r²SCAN": 2.41, "PBEsol": 2.61, "LDA": 2.62, "HSE06": 2.54}, {"member": "Ca", "r²SCAN+rVV10": 2.9, "r²SCAN": 2.73, "PBEsol": 2.94, "LDA": 2.95, "HSE06": 2.85}, {"member": "Zn", "r²SCAN+rVV10": 2.38, "r²SCAN": 2.23, "PBEsol": 2.39, "LDA": 2.4, "HSE06": 2.36}, {"member": "Be", "r²SCAN+rVV10": 2.21, "r²SCAN": 2.06, "PBEsol": 2.23, "LDA": 2.26, "HSE06": 2.19}, {"member": "Sr", "r²SCAN+rVV10": 2.85, "r²SCAN": 2.67, "PBEsol": 2.91, "LDA": 2.92, "HSE06": 2.8}], "agreement": {"margin": 0.05, "all methods": {"on_each_member's_sign": {"agree": 5, "disagree": 0}, "on_each_pair's_order": {"agree": 9, "disagree": 0, "too_close_to_tell": 1}}, "r²SCAN against r²SCAN+rVV10": {"on_each_member's_sign": {"agree": 5, "disagree": 0}, "on_each_pair's_order": {"agree": 9, "disagree": 0, "too_close_to_tell": 1}, "mean_difference": -0.162, "mean_absolute_difference_as_percent_of_the_mean_size": 6.3, "mean_absolute_difference_in_changes_between_members_as_percent_of_their_mean_size": 4.3}, "PBEsol against r²SCAN+rVV10": {"on_each_member's_sign": {"agree": 5, "disagree": 0}, "on_each_pair's_order": {"agree": 9, "disagree": 0, "too_close_to_tell": 1}, "mean_difference": 0.034, "mean_absolute_difference_as_percent_of_the_mean_size": 1.3, "mean_absolute_difference_in_changes_between_members_as_percent_of_their_mean_size": 6.5}, "LDA against r²SCAN+rVV10": {"on_each_member's_sign": {"agree": 5, "disagree": 0}, "on_each_pair's_order": {"agree": 9, "disagree": 0, "too_close_to_tell": 1}, "mean_difference": 0.048, "mean_absolute_difference_as_percent_of_the_mean_size": 1.9, "mean_absolute_difference_in_changes_between_members_as_percent_of_their_mean_size": 5.4}, "HSE06 against r²SCAN+rVV10": {"on_each_member's_sign": {"agree": 5, "disagree": 0}, "on_each_pair's_order": {"agree": 9, "disagree": 0, "too_close_to_tell": 1}, "mean_difference": -0.034, "mean_absolute_difference_as_percent_of_the_mean_size": 1.3, "mean_absolute_difference_in_changes_between_members_as_percent_of_their_mean_size": 4.9}}}, {"quantity": "the wurtzite phase's thickness coupling kt², in %", "methods_and_checks": ["DFT, for one domain at 0 K, from structures that the learned potential PET-MAD proposed. Each functional has its own relaxations. This quantity wasn't checked against measurements in GaN."], "members": [{"member": "Mg", "r²SCAN+rVV10": 2.4, "r²SCAN": 2.1, "PBEsol": 2.2, "LDA": 2.5, "HSE06": 2.4}, {"member": "Ca", "r²SCAN+rVV10": 2.8, "r²SCAN": 2.5, "PBEsol": 2.6, "LDA": 2.9, "HSE06": 2.8}, {"member": "Zn", "r²SCAN+rVV10": 2.1, "r²SCAN": 1.8, "PBEsol": 1.9, "LDA": 2.1, "HSE06": 2.1}, {"member": "Be", "r²SCAN+rVV10": 1.9, "r²SCAN": 1.6, "PBEsol": 1.7, "LDA": 1.9, "HSE06": 1.9}, {"member": "Sr", "r²SCAN+rVV10": 2.6, "r²SCAN": 2.3, "PBEsol": 2.4, "LDA": 2.7, "HSE06": 2.6}], "agreement": {"margin": 0.15, "all methods": {"on_each_member's_sign": {"agree": 5, "disagree": 0}, "on_each_pair's_order": {"agree": 10, "disagree": 0}}, "r²SCAN against r²SCAN+rVV10": {"on_each_member's_sign": {"agree": 5, "disagree": 0}, "on_each_pair's_order": {"agree": 10, "disagree": 0}, "mean_difference": -0.3, "mean_absolute_difference_as_percent_of_the_mean_size": 12.7, "mean_absolute_difference_in_changes_between_members_as_percent_of_their_mean_size": 0.0}, "PBEsol against r²SCAN+rVV10": {"on_each_member's_sign": {"agree": 5, "disagree": 0}, "on_each_pair's_order": {"agree": 10, "disagree": 0}, "mean_difference": -0.2, "mean_absolute_difference_as_percent_of_the_mean_size": 8.5, "mean_absolute_difference_in_changes_between_members_as_percent_of_their_mean_size": 0.0}, "LDA against r²SCAN+rVV10": {"on_each_member's_sign": {"agree": 5, "disagree": 0}, "on_each_pair's_order": {"agree": 10, "disagree": 0}, "mean_difference": 0.06, "mean_absolute_difference_as_percent_of_the_mean_size": 2.5, "mean_absolute_difference_in_changes_between_members_as_percent_of_their_mean_size": 13.0}, "HSE06 against r²SCAN+rVV10": {"on_each_member's_sign": {"agree": 5, "disagree": 0}, "on_each_pair's_order": {"agree": 10, "disagree": 0}, "mean_difference": 0.0, "mean_absolute_difference_as_percent_of_the_mean_size": 0.0, "mean_absolute_difference_in_changes_between_members_as_percent_of_their_mean_size": 0.0}}}, {"quantity": "the wurtzite phase's C33, in GPa", "methods_and_checks": ["DFT, for one domain at 0 K, from structures that the learned potential PET-MAD proposed. Each functional has its own relaxations. Against measurements, the stiffness of stress-free cells in r²SCAN+rVV10 had errors of −2 to +5% (5 values) in GaN."], "members": [{"member": "Mg", "r²SCAN+rVV10": 365.0, "r²SCAN": 361.0, "PBEsol": 344.0, "LDA": 368.0, "HSE06": 363.0}, {"member": "Ca", "r²SCAN+rVV10": 343.0, "r²SCAN": 340.0, "PBEsol": 324.0, "LDA": 346.0, "HSE06": 342.0}, {"member": "Zn", "r²SCAN+rVV10": 373.0, "r²SCAN": 369.0, "PBEsol": 353.0, "LDA": 378.0, "HSE06": 370.0}, {"member": "Be", "r²SCAN+rVV10": 380.0, "r²SCAN": 376.0, "PBEsol": 359.0, "LDA": 384.0, "HSE06": 377.0}, {"member": "Sr", "r²SCAN+rVV10": 339.0, "r²SCAN": 335.0, "PBEsol": 320.0, "LDA": 342.0, "HSE06": 338.0}], "agreement": {"margin": 1.5, "all methods": {"on_each_member's_sign": {"agree": 5, "disagree": 0}, "on_each_pair's_order": {"agree": 10, "disagree": 0}}, "r²SCAN against r²SCAN+rVV10": {"on_each_member's_sign": {"agree": 5, "disagree": 0}, "on_each_pair's_order": {"agree": 10, "disagree": 0}, "mean_difference": -3.8, "mean_absolute_difference_as_percent_of_the_mean_size": 1.1, "mean_absolute_difference_in_changes_between_members_as_percent_of_their_mean_size": 1.8}, "PBEsol against r²SCAN+rVV10": {"on_each_member's_sign": {"agree": 5, "disagree": 0}, "on_each_pair's_order": {"agree": 10, "disagree": 0}, "mean_difference": -20.0, "mean_absolute_difference_as_percent_of_the_mean_size": 5.6, "mean_absolute_difference_in_changes_between_members_as_percent_of_their_mean_size": 5.4}, "LDA against r²SCAN+rVV10": {"on_each_member's_sign": {"agree": 5, "disagree": 0}, "on_each_pair's_order": {"agree": 10, "disagree": 0}, "mean_difference": 3.6, "mean_absolute_difference_as_percent_of_the_mean_size": 1.0, "mean_absolute_difference_in_changes_between_members_as_percent_of_their_mean_size": 4.5}, "HSE06 against r²SCAN+rVV10": {"on_each_member's_sign": {"agree": 5, "disagree": 0}, "on_each_pair's_order": {"agree": 10, "disagree": 0}, "mean_difference": -2.0, "mean_absolute_difference_as_percent_of_the_mean_size": 0.6, "mean_absolute_difference_in_changes_between_members_as_percent_of_their_mean_size": 5.4}}}]}